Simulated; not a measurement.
{"formula": "ScAl3", "space_group": "Pm-3m", "property": "relaxed structure and ground state", "method": {"name": "r²SCAN", "program": "VASP 6.6.1", "in_general": "The crystal is relaxed with density functional theory in VASP, a plane-wave PAW code, using r²SCAN, a meta-GGA functional, with spin. DFT starts from a learned potential's guess (PET-MAD or PET-OMat) where that lies near the starting structure, and from the starting structure too where the guess goes far. A few collinear magnetic orders are tried wherever a moment survives, and the relaxation keeps the starting symmetry unless such an order lowers it. All this is at 0 K, for perfectly ordered crystals, without zero-point energy, spin–orbit coupling, a Hubbard U or long-range dispersion forces. VASP gives the energies, forces and stresses, and our own optimiser moves the atoms and the cell, with the stress corrected for the finite cutoff."}, "structure": {"cell": {"a": 4.084}, "sites": [["Sc", "1a", 0, 0, 0], ["Al", "3c", 0, 0.5, 0.5]], "relaxed_in": "r²SCAN", "starting_structure": "a calculated one from the Materials Project", "before_relaxation": {"space_group": "Pm-3m", "cell": {"a": 4.088}, "sites": [["Sc", "1a", 0, 0, 0], ["Al", "3c", 0, 0.5, 0.5]]}}, "values": {"volume_Å3_per_atom": 17.03, "density_g_per_cm3": 3.07, "formation_energy_eV_per_atom": -0.477, "cohesive_energy_eV_per_atom": 4.18, "band_gap_eV": 0.0, "magnetic_order": "none"}, "notes_on_the_results": {"notes": ["Relaxed ScAl₃: space group Pm-3m, 4 atoms in the primitive cell, 17.03 Å³ per atom, 3.07 g/cm³", "Neighbours: Sc has 12 Al at 2.89 Å [cuboctahedron]. Al has 4 Sc at 2.89 Å and 8 Al at 2.89 Å [cuboctahedron].", "Formation energy: −0.477 eV per atom, from hcp Sc (space group P6_3/mmc, ferromagnetic in r²SCAN, unlike the real metal; the moments lower it by about 40 meV per atom) and fcc Al (space group Fm-3m).", "Cohesive energy: 4.18 eV per atom, from free atoms. The elements' own are Sc 4.02, Al 3.60.", "Magnetism: no moments survive from a start with parallel spins.", "Band gap (r²SCAN): none, so it is a metal. The density of states at the Fermi level, averaged over about 0.1 eV, is 0.31 per eV per atom."]}, "run_times": {"this_calculation": ["VASP, r²SCAN single point (4 atoms, 5×5×5 k-mesh, spin-polarised, light settings): 23 s on 4 vCPUs (Intel Xeon).", "The learned potential PET-OMat, finite-difference Hessian to precondition DFT's relaxation, 2 runs (4 atoms): 11 to 13 s each on 4 vCPUs (AMD EPYC).", "VASP, r²SCAN relaxation, 2 runs (4 atoms, 2 steps): 44 s (250 k-points) and 71 s (1,458 k-points) on 4 vCPUs (Intel Xeon).", "VASP, r²SCAN single point with band energies (4 atoms, 686 k-points, bands at 78 k-points): 66 s on 4 vCPUs (Intel Xeon).", "Together these used 15 vCPU-minutes."]}}